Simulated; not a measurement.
{"title": "On bare α-Fe₂O₃(01-12), one Fe atom takes 2 HCOO", "sort": "removal by an acid", "process": "A model of a step in thermal atomic layer etching. Materials and reagents are varied systematically, so this pair needn't be a known or workable etch.", "surface": "bare α-Fe₂O₃(01-12). The reacting atom is one of the top Fe atoms, chosen for its low coordination. It starts with 5 O as neighbours.", "notation": "Each energy is that of its equation's right side less the left, so it's negative where energy is released. What isn't in square brackets is a gas.", "series": [{"series": "On oxides, a metal atom takes 2 HCOO", "what_changes": "the surface", "here": "bare α-Fe₂O₃(01-12)"}, {"series": "On bare α-Fe₂O₃(01-12), one Fe atom takes 2 of an anionic ligand", "what_changes": "the ligand", "here": "HCOO"}, {"series": "On bare α-Fe₂O₃(01-12), one Fe atom takes one HCOO after another", "what_changes": "their number", "here": 2}], "method": {"slab": "The slab was cut from the crystal, at r²SCAN+rVV10's lattice, as a stoichiometric and nonpolar one whose ending the learned potential PET-MAD chose. Both its sides were relaxed in r²SCAN+rVV10 before its lowest atoms were held. Its ions start in high spin, in an antiferromagnetic order. The searches for lower electronic states keep that order, and no Hubbard U is used. For this record DFT relaxed all but the 50 held atoms of the slab's 150 (Fe₆₀O₉₀), in a periodic cell of 11.36 by 11.91 Å at 86° (1.35 nm²) that is 30 Å high.", "dft": "Plane-wave PAW DFT in our DFT code, with a cutoff of 570 eV (around which the plane waves fade out), the Γ point alone, Gaussian smearing of 0.02 eV and a dipole correction. Each gas is one molecule in a box, at the same cutoff. Structures were converged on r²SCAN+rVV10's own forces, to 0.03 eV/Å unless a doubt says otherwise, by our optimiser, in which a learned potential only chooses the next point. Each energy is then a single point with a search for lower electronic states, magnetic ones included. The values in HSE06-D3(BJ), rev-vdW-DF2, RPBE and ωB97M-V are such single points on r²SCAN+rVV10's structures, and not those methods' own minima or saddles. RPBE has no dispersion term, so can put a state that dispersion binds, as it does a large adsorbed molecule, far too high.", "search": "Each changed surface was searched with the potential PET-MAD-S 1.6, learned from r²SCAN without spin, with D3(BJ) added, in 432 to 624 relaxations from random starts, short hot dynamics, ligands placed anew, hops of anions and hops of protons. That potential was shown Ga in place of Fe. The lowest forms were then annealed and ranked again by a second learned potential, for further starts. Only forms in which every ligand is whole and bonded to the reacting atom, and no other metal atom has moved by over 1.6 Å, were counted. Those counts include a deeper search, from new starts and with more moves of anions, for the surface with 1 HCOO on its Fe atom and 1 H on its O atoms and the surface with 2 HCOO on its Fe atom and 2 H on its O atoms. More starts were then made from these states' forms and their relatives' (with other ligands, or more or fewer, on this slab or a like one), and most were first relaxed and ranked with a second learned potential. Such a start led DFT to the given form of [the surface with 2 HCOO on its Fe atom and 2 H on its O atoms]. This record's counts and times leave out that ranking, and the starts that weren't kept. Molecules' shapes and spins were searched with the learned potential OrbMol-v2. DFT relaxed the lowest one or few of each, and its own lowest is given. A lower form may exist."}, "known_errors": ["This sort missed our check against whether acetylacetone etches oxide powders continuously, a little or not at all, which tests only an order. Over 9 cases, the energy of an atom's whole removal from one flat face in r²SCAN+rVV10 put 7 of 20 like pairs (35%) in the measured order, where the mark was 75% and chance gives 50%. So these energies alone don't tell which oxides an acid etches. No other acid was tested. Split afterwards, 4 of 6 pairs of one valence were right, but only 3 of the other 14. The likely reason is that these energies lack the entropy of the gas that is used up, and so favour a metal that takes more ligands.", "A search with twice the effort and another seed led DFT to a form of one of the changed surfaces over 0.1 eV lower in 11 of 46 repeated cases (by up to 1.33 eV). Those repeats were made without any deeper search. On halides, slabs with 1.5 to 2.1 times the atoms changed 12 cases' energies by 0.076 eV on average (2.1% of their mean size), and by at most 0.22. VASP, on the same structures and where it found the same total moments, changed 26 cases' energies by 0.035 eV on average (1.3% of their mean size), and by at most 0.18. A finer k-mesh changed 24 cases' energies by 0.007 eV on average (0.2% of their mean size), and by at most 0.08.", "With two or more ligands on the atom, one search alone can miss a far lower form. ", "Molecules and crystals passed our check of the changes between like cases, against measured or tabulated enthalpies, which include the vibrations that these energies lack. r²SCAN+rVV10's mean errors, with their shares of the enthalpies' mean size, were 0.17 eV (5%) for 19 sublimations of halides, 0.10 eV (9%) for 13 gaseous dimers and adducts, 0.31 eV (33%) for 9 gas reactions that each exchange two to four F for Cl (half of it from InF₃ alone) and 0.33 eV (35%) for 4 reactions that form gaseous acetylacetonates. In the first two groups its values mostly lie above the enthalpies. On r²SCAN+rVV10's structures the four shares were 4, 8, 50 and 52% in HSE06-D3(BJ); 11, 10, 39 and 46% in rev-vdW-DF2; 43, 42, 41 and 53% in RPBE; 4, 5, 35 and 24% in ωB97M-V.", "Energies are electronic ones, extrapolated to no smearing, with no zero-point, thermal or entropy terms and no spin–orbit coupling. They hold for this slab and coverage, and the slab's size wasn't varied for this case.", "These are differences between minima. No barrier was calculated, nor any decomposition of the ligands, and each gas is the one written molecule, though some would condense or form larger ones."], "values": [{"quantity": "energy to take up the last ligand from its acid", "definition": "[the surface with 1 HCOO on its Fe atom and 1 H on its O atoms] + HCOOH → [the surface with 2 HCOO on its Fe atom and 2 H on its O atoms]", "eV": {"r²SCAN+rVV10": -1.67, "HSE06-D3(BJ)": -1.6, "rev-vdW-DF2": -1.28, "RPBE": -0.57, "ωB97M-V": -1.77}, "agreement": "The 4 methods with dispersion agree on the sign, and span 0.49 eV, or 29% of r²SCAN+rVV10's value. RPBE, without dispersion, has the same sign as r²SCAN+rVV10."}], "notes": ["In the search for the surface with 2 HCOO on its Fe atom and 2 H on its O atoms, the learned potential met a form 0.63 eV below the given one, in which a ligand was no longer bonded to the reacting atom, and which DFT didn't calculate. That form was passed over, so the state may be metastable.", "With 2 HCOO, 1 of the surface's own O has changed site. That state's energy includes this, on which the methods can differ much.", "HSE06-D3(BJ)'s values are less sure, since the program warned of the starting surface, the surface with 1 HCOO on its Fe atom and 1 H on its O atoms and the surface with 2 HCOO on its Fe atom and 2 H on its O atoms (dispersion reference change).", "D3's coefficients for Fe switch near these structures, by a step of about 0.18 eV for each such atom, so HSE06-D3(BJ)'s values, and any that build on them, are less sure."], "states": {"about": "All of these are r²SCAN+rVV10's, unless a key names another method. An atom's number is its place in the cell, and a bonded neighbour is any atom within about 1.3 times the sum of the covalent radii. Atoms' moments are Hirshfeld's. A slab's gap and edges are those of the whole thin slab at its k-points, surface states and underside included, so they aren't the material's own. The dipole is the whole cell's, and is positive where its positive end is on top. Numbers differ from state to state. Positions are those of the reacting atom, its ligands and their bonded neighbours, or of the atoms around a vacancy, with the vacuum along +z.", "each": [{"state": "the starting surface", "formula": "Fe₆₀O₉₀", "bonded_neighbours_Å": {"Fe35": "O137 1.84, O134 1.89, O103 1.97, O101 1.98, O102 2.18"}, "bonds_that_tie_it_to_the_surface_Å": {"Fe35": [1.84, 1.89, 1.97, 1.98, 2.18]}, "bader_charges_e": {"Fe35": 1.76}, "moments_muB": {"cell": 0.0, "Fe35": -3.85, "sizes on the other Fe": "3.85 to 3.90"}, "gap_eV": {"r²SCAN+rVV10": 1.35, "HSE06-D3(BJ)": 3.24}, "band_edges_from_the_vacuum_eV": {"r²SCAN+rVV10": {"highest_filled": -5.79, "lowest_empty": -4.45}, "HSE06-D3(BJ)": {"highest_filled": -6.78, "lowest_empty": -3.55}}, "dipole_e_Å": 0.01, "positions_Å": "Fe35 8.18 10.28 15.08; O101 9.91 11.05 14.50; O102 9.13 8.40 14.50; O103 7.46 10.23 13.24; O134 6.82 9.03 15.50; O137 7.30 11.84 15.50"}, {"state": "the surface with 1 HCOO on its Fe atom and 1 H on its O atoms", "formula": "Fe₆₀CH₂O₉₂", "other_starts_relaxed_by_dft_lie_higher_by_eV": [0.0, 0.07], "bonded_neighbours_Å": {"Fe35": "O137 1.86, O101 1.95, O153 2.01, O134 2.10, O103 2.12, O102 2.20", "H155": "O134 0.97"}, "bonds_that_tie_it_to_the_surface_Å": {"Fe35": [1.86, 1.95, 2.1, 2.12, 2.2]}, "ligands'_bonds_to_metal_atoms_Å": ["HCOO: O151–Fe36 2.02, O153–Fe35 2.01"], "rise_from_its_starting_place_Å": 0.17, "bader_charges_e": {"Fe35": 1.84, "O151": -1.27, "O153": -1.24, "sum over the ligands": -0.7}, "moments_muB": {"cell": 0.0, "Fe35": -3.95, "sizes on the other Fe": "3.83 to 3.92"}, "gap_eV": {"r²SCAN+rVV10": 1.28, "HSE06-D3(BJ)": 3.14}, "dipole_e_Å": 0.09}, {"state": "the surface with 2 HCOO on its Fe atom and 2 H on its O atoms", "formula": "Fe₆₀C₂H₄O₉₄", "other_starts_relaxed_by_dft_lie_higher_by_eV": [0.06, 0.06, 0.06, 0.31, 0.48, 0.55, 0.8, 1.1], "bonded_neighbours_Å": {"Fe35": "O134 1.87, O102 1.97, O101 2.00, O153 2.03, O157 2.05, O103 2.14", "H151": "O137 0.98", "H152": "O137 1.00"}, "bonds_that_tie_it_to_the_surface_Å": {"Fe35": [1.87, 1.97, 2.0, 2.14]}, "ligands'_bonds_to_metal_atoms_Å": ["HCOO: O153–Fe35 2.03, O155–Fe36 2.01", "HCOO: O157–Fe35 2.05, O159–Fe39 2.12"], "rise_from_its_starting_place_Å": 0.16, "bader_charges_e": {"Fe35": 1.85, "O153": -1.26, "O155": -1.25, "O157": -1.29, "O159": -1.21, "sum over the ligands": -1.42}, "moments_muB": {"cell": 0.0, "Fe35": -3.94, "sizes on the other Fe": "3.84 to 3.94"}, "gap_eV": {"r²SCAN+rVV10": 1.24, "HSE06-D3(BJ)": 3.08}, "band_edges_from_the_vacuum_eV": {"r²SCAN+rVV10": {"highest_filled": -5.49, "lowest_empty": -4.25}, "HSE06-D3(BJ)": {"highest_filled": -6.51, "lowest_empty": -3.43}}, "dipole_e_Å": 0.19, "positions_Å": "Fe35 8.36 9.97 15.24; Fe36 9.40 6.58 15.33; Fe39 7.58 13.88 15.13; O101 9.87 11.01 14.46; O102 9.17 8.37 14.41; O103 7.48 10.22 13.30; O134 6.80 8.96 15.48; O137 10.89 11.92 16.93; H151 10.35 11.16 17.20; H152 10.26 12.60 16.56; O153 9.11 9.66 17.10; C154 9.21 8.52 17.65; O155 9.03 7.40 17.13; H156 9.48 8.53 18.72; O157 7.45 11.70 15.86; C158 7.07 12.20 16.98; O159 6.91 13.42 17.09; H160 6.91 11.52 17.83"}, {"state": "HCOOH", "formula": "CH₂O₂", "bonded_neighbours_Å": {"H1": "O2 0.97"}, "bader_charges_e": {"H1": 0.59, "O4": -1.21}}]}, "run_times": ["r²SCAN+rVV10 relaxation in our DFT code, with the learned potential PET-MAD choosing the steps, 13 runs (150 to 160 atoms): 288 to 2,003 s each on 16 vCPUs (AMD EPYC, AMD EPYC 9755, Intel Xeon).", "r²SCAN+rVV10 single point in our DFT code, with a search for lower electronic states, 13 runs (150 to 160 atoms): 230 to 1,077 s each on 16 vCPUs (AMD EPYC, AMD EPYC 9755, Intel Xeon, Intel Xeon 6975P-C).", "search for low forms with the learned potential PET-MAD and D3(BJ), 6 runs (152 to 160 atoms): 1,814 to 6,290 s each on 16 vCPUs (AMD EPYC, Intel Xeon).", "search for low forms with the learned potential PET-MAD and D3(BJ) (150 atoms): 2,858 s on 32 vCPUs (AMD EPYC).", "rev-vdW-DF2 single point in our DFT code, with a search for lower electronic states, 3 runs (150 to 160 atoms): 80 to 241 s each on 16 vCPUs (AMD EPYC, AMD EPYC 9755, Intel Xeon).", "RPBE single point in our DFT code, with a search for lower electronic states, 3 runs (150 to 160 atoms): 80 to 199 s each on 16 vCPUs (AMD EPYC, AMD EPYC 9755).", "HSE06-D3(BJ) single point in our DFT code, with a search for lower electronic states (150 atoms): 29 s on one H200.", "ωB97M-V single point in our DFT code, with a search for lower electronic states, 3 runs (150 to 160 atoms): 61 to 96 s each on one H100.", "anneals by molecular dynamics, and relaxations with a learned potential, and not DFT, 2 runs (155 to 160 atoms): 113 to 116 s each on one shared H100.", "HSE06-D3(BJ) single point in our DFT code, with a search for lower electronic states, 2 runs (155 to 160 atoms): 39 to 40 s each on one H100.", "search for a molecule's low forms with the learned potential OrbMol-v2 (5 atoms): 11 s on 8 vCPUs (AMD EPYC).", "r²SCAN+rVV10 relaxation of a molecule in our DFT code, with the learned potential OrbMol-v2 choosing the steps (5 atoms): 16 s on 16 vCPUs (AMD EPYC).", "r²SCAN+rVV10 single point of a molecule in our DFT code, with a search for lower electronic states (5 atoms): 40 s on 8 vCPUs (AMD EPYC).", "rev-vdW-DF2 single point of a molecule in our DFT code, with a search for lower electronic states (5 atoms): 21 s on 8 vCPUs (AMD EPYC).", "RPBE single point of a molecule in our DFT code, with a search for lower electronic states (5 atoms): 13 s on 8 vCPUs (AMD EPYC).", "HSE06-D3(BJ) single point of a molecule in our DFT code, with a search for lower electronic states (5 atoms): 28 s on 8 vCPUs (AMD EPYC).", "ωB97M-V single point of a molecule in our DFT code, with a search for lower electronic states (5 atoms): 72 s on 8 vCPUs (AMD EPYC)."]}